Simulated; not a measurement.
{"formula": "Au2HfAl", "space_group": "Fm-3m", "property": "relaxed structure and ground state", "method": {"name": "HSEsol", "program": "dft", "in_general": "The crystal is relaxed with density functional theory in a plane-wave PAW code, using HSEsol, a hybrid of PBEsol with a quarter of exact exchange at short range, with spin. DFT starts from a learned potential's guess (PET-MAD or PET-OMat) where that lies near the starting structure, and from the starting structure too where the guess goes far. A few collinear magnetic orders are tried wherever a moment survives, and the relaxation keeps the starting symmetry unless such an order lowers it. All this is at 0 K, for perfectly ordered crystals, without zero-point energy, spin–orbit coupling, a Hubbard U or long-range dispersion forces. Here r²SCAN relaxes each crystal first and searches its magnetic orders. HSEsol then relaxes it again on a coarser k-mesh, and its energy is corrected to the usual mesh by the change that r²SCAN shows between the two. In HSE06, where we tested it, that leaves an error of about 2 meV per atom in an insulator, and up to 20 in a metal. Where both functionals give a crystal no moments and a gap of over 0.15 eV, and r²SCAN shows that the coarser mesh displaces its structure, that is corrected in the same way.", "caveats": ["HSEsol keeps HSE06's screening length, which HSE06's authors chose partly by its agreement with 13 solids' measured band gaps."]}, "notes": ["HSEsol began from r²SCAN's result, and ran on a coarser k-mesh. Its energy is corrected to the usual mesh by the change that r²SCAN shows between the two, which in a metal leaves it uncertain by 5 to 20 meV per atom."], "structure": {"cell": {"a": 6.531}, "sites": [["Au", "8c", 0.25, 0.25, 0.25], ["Hf", "4a", 0, 0, 0], ["Al", "4b", 0.5, 0.5, 0.5]], "relaxed_in": "HSEsol", "starting_structure": "a calculated one from the Materials Project", "before_relaxation": {"space_group": "Fm-3m", "cell": {"a": 6.624}, "sites": [["Au", "8c", 0.25, 0.25, 0.25], ["Hf", "4a", 0, 0, 0], ["Al", "4b", 0.5, 0.5, 0.5]]}}, "values": {"volume_Å3_per_atom": 17.41, "density_g_per_cm3": 14.29, "formation_energy_eV_per_atom": -0.551, "band_gap_eV": 0.0, "magnetic_order": "none"}, "notes_on_the_results": {"notes": ["Relaxed Au₂HfAl: space group Fm-3m, 4 atoms in the primitive cell, 17.41 Å³ per atom, 14.29 g/cm³", "Neighbours: Au has 4 Hf at 2.83 Å, 4 Al at 2.83 Å and 6 Au at 3.27 Å. Hf has 8 Au at 2.83 Å and 6 Al at 3.27 Å. Al has 8 Au at 2.83 Å and 6 Hf at 3.27 Å.", "Formation energy: −0.551 eV per atom, from fcc Au (space group Fm-3m), hcp Hf (space group P6_3/mmc) and fcc Al (space group Fm-3m).", "Magnetism: no moments. No lower state with moments came from a search in r²SCAN.", "r²SCAN had relaxed the crystal to 17.75 Å³ per atom.", "Band gap (HSEsol): none, so it is a metal."]}, "run_times": {"this_calculation": ["r²SCAN single point, 6 runs (4 atoms): from 4 s (7×7×7 k-mesh) to 8 s (15×15×15 k-mesh) on 4 vCPUs (AMD EPYC), summing to 35 s.", "r²SCAN relaxation, 2 runs (4 atoms, 4 steps): 7 s (8×8×8 k-mesh) and 17 s (14×14×14 k-mesh) on 4 vCPUs (AMD EPYC).", "HSEsol relaxation (4 atoms, 7×7×7 k-mesh, 5 steps): 3.1 min on 16 vCPUs (AMD EPYC).", "Together these used 54 vCPU-minutes."]}}